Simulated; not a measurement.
{"formula": "MgRhIn4", "space_group": "Pmma", "property": "Bader charges", "method": {"name": "r²SCAN, with Bader's analysis of the density", "program": "our DFT code", "known_error": "In our tests on over 100 crystals, our DFT code's and VASP's mean charges of an element differed by 0.01 e in the median, and by about 0.3 e at most, in perchlorates, where our DFT code's match a calculation with all the electrons."}, "notes": ["Sites are numbered by element in the order of the structure's list, and are given only where an element's atoms differ by 0.05 e or more.", "A Bader charge is not an oxidation state: in a salt it's usually smaller, and in an alloy it also counts how the atoms share the space.", "Our own script averages the atoms' charges, and gives any maximum of the density on a bond between two like atoms of a non-metal or metalloid to those atoms.", "Electrons between the atoms, as in an electride, count as an atom's unless the density has a maximum there."], "caution": "The crystal's structure or ground state is in some doubt; see the notes after the results.", "values": {"mean_charges_e": {"Mg": 1.44, "Rh": -1.28, "In": -0.04}, "charges_of_unlike_sites_e": {"In1": 0.21, "In2": -0.32, "In3": -0.03}, "mean_basin_volumes_Å3": {"Mg": 9.3, "Rh": 23.0, "In": 25.1}}, "structure": {"cell": {"a": 8.906, "b": 4.161, "c": 7.155}, "sites": [["Mg", "2e", 0.25, 0, 0.428], ["Rh", "2e", 0.25, 0, 0.8015], ["In", "2a", 0, 0, 0], ["In", "2f", 0.25, 0.5, 0.0889], ["In", "4j", 0.0665, 0.5, 0.6834]], "relaxed_in": "r²SCAN", "starting_structure": "a guess, made by putting other elements into another crystal's structure, and relaxing or resizing it with learned potentials"}, "ground_state": {"method": "r²SCAN", "program": "our DFT code", "energy_above_hull_meV_per_atom": 25, "magnetic_order": "none"}, "notes_on_the_results": {"notes": ["The remaining notes are on the crystal's structure and ground state.", "Another structure of this formula, one from Alexandria in space group I4/mcm, lies 14 meV per atom below the crystal."]}, "run_times": {"this_property": ["Our DFT code, r²SCAN single point with Bader charges (12 atoms, 320 k-points): 2.0 min on 4 vCPUs (Intel Xeon)."]}}